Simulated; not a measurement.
{"material": "amorphous SiO₂/largely crystalline HfO₂ with an oxide layer of 50% Mo and 50% Y", "family": "dipole layers between amorphous silica and largely crystalline hafnia", "design": {"dopant": "Y", "codopant": "Mo", "share": 50}, "added_cations_1e14_per_cm2": {"Mo": 3.63, "Y": 3.63}, "method": "Learned potentials made this structure. NEP89 quenched the two films, and PET-MAD relaxed them, and then, with every mass set to 25 u, melted the middle of the stack at 5000 K, held it at 3200 K for 4.5 ps, cooled it to 1400 K in 9 ps and then to 100 K, and relaxed it. r²SCAN at 500 eV (PAW, Γ point, dipole correction) then relaxed it for up to 12 steps, towards 0.12 eV/Å. Atoms tagged 0 stayed where the potentials put them, and those tagged 2 moved as one body. The undoped stacks' and crystalline oxides' values were calculated beforehand in the DFT code, with the same PAW files. A threshold shift is the vacuum step of a blank, which is the same stack with a layer of HfO₂, less this stack's.", "check_against_measurements": "This method missed its check: for six elements, differences between mean shifts were 0.32 V off, where 0.25 was allowed and predicting no change gives 0.44. That supports a large change's direction, and not its size. The other quantities are unchecked. No measured shift was compared for Mo. Measured with Y alone, in other stacks: −0.14 V for 0.1 nm of its oxide, and −0.22 V for 0.7 nm (Zheng et al., IEEE Transactions on Electron Devices, 2022).", "limits": "There is no silicon channel, gate metal or fixed charge, and the layer was put at the interface by hand. The potentials have no explicit long-range electrostatics. PET-MAD's energies favour large dipoles more than r²SCAN's do, so it probably exaggerates differences between layers. The slab's free faces can set its gap. The melt's height is fixed by an assumed volume for each oxide, which the added thickness mostly repeats.", "note": "This is one small glass. Its step scatters from glass to glass by 0.6 to 1.2 V, depending on the layer, so only the mean of many is a prediction. A state's shares are as the DFT code divides it among the atoms, and another division would give other shares.", "zero_of_the_shifts": "The blank only adds HfO₂ to HfO₂, which should shift nothing, yet its vacuum step lies 0.26 ± 0.05 V from that of the stack with no layer, for an unknown cause. So the zero of these shifts is unsure by about that much, and those from the blank were mostly more negative than the measured ones. This layer's mean shift is negative from the blank and positive from the stack with no layer, so the calculation doesn't show which way it moves a threshold.", "threshold_shift_of_all_cells_V": {"mean": -0.226, "standard_error": 0.074, "cells": 128, "mean_from_the_stack_with_no_layer": 0.039}, "r2SCAN": {"vacuum_step_hafnia_less_silica_eV": -0.304, "slab_gap_eV": 2.237, "highest_filled_state_shares": {"O": 0.94, "Si": 0.0, "Hf": 0.05, "Mo": 0.01, "Y": 0.01}, "lowest_empty_state_shares": {"O": 0.37, "Si": 0.0, "Hf": 0.03, "Mo": 0.58, "Y": 0.02}, "threshold_shift_V": -1.28, "largest_force_left_eV_per_angstrom": 0.104, "dopants": {"Mo": {"effective_coordination_number": 4.44, "oxygen_bond_angstrom": 1.814, "share_of_its_oxygens_on_Si": 0.0, "share_of_its_oxygens_on_Hf": 0.56}, "Y": {"effective_coordination_number": 5.38, "oxygen_bond_angstrom": 2.247, "share_of_its_oxygens_on_Si": 0.18, "share_of_its_oxygens_on_Hf": 0.47}}, "Si_O_Si_bridges": 47, "oxygens_on_one_Si": 2, "O_O_bonds": 0}, "structure_from_the_learned_potentials": {"cell_angstrom": [10.5, 10.5, 30.0], "elements": "O O Si O O O O Si O O O Si O O O Si O Si Si O O O O O O O Si O Si Si O O O Si O O Si O Si O Si O O O O Si O O Si O Si O O O O Si O O Si O O Si Si O O Si Si O Si Si O O O Hf O Hf O Hf Hf Hf Hf Hf O O O O O Hf O O O O O O O Hf O Hf O Hf O Hf O O Hf O Hf O Hf O O O Hf O O O O Hf O O O O O Hf O Hf Hf O O O Hf O Hf O O O O Hf O Hf O O O O Mo O O O O O Y Mo O O O Mo O Y O O O Y O O O O O Y Mo O", "tags": "01110110011110011111010011011001010100000110011000001100011110110000110111122212122222121112121122212221112212111122212212121121121111112222212111111111111111111111111111", "positions_angstrom": [[8.967, 6.445, 8.225], [9.928, 0.123, 12.729], [2.33, 2.897, 11.679], [4.973, 6.773, 9.808], [9.405, 0.626, 8.111], [8.351, 6.315, 12.468], [9.229, 4.944, 10.343], [9.169, 3.607, 6.356], [5.308, 5.463, 5.398], [9.382, 2.81, 15.927], [7.918, 9.032, 12.53], [7.547, 7.588, 11.904], [3.495, 7.814, 11.769], [7.286, 8.563, 7.989], [1.901, 3.538, 7.638], [0.777, 0.427, 11.9], [8.402, 0.203, 10.562], [2.047, 4.373, 9.018], [9.617, 10.388, 9.516], [2.835, 9.464, 9.735], [4.008, 9.13, 7.478], [3.644, 4.69, 9.164], [6.119, 5.39, 7.83], [0.86, 5.498, 8.899], [4.589, 10.265, 11.444], [7.494, 1.205, 12.88], [3.455, 10.267, 8.474], [7.747, 3.739, 12.068], [3.233, 9.349, 11.298], [6.698, 5.622, 6.278], [3.082, 10.198, 5.316], [0.449, 0.384, 10.302], [2.336, 0.606, 7.65], [8.393, 0.032, 12.188], [7.866, 4.524, 5.931], [1.246, 1.91, 12.345], [9.377, 0.523, 6.484], [7.292, 7.122, 5.923], [1.704, 3.716, 6.036], [3.676, 7.601, 5.182], [1.979, 0.696, 6.055], [1.994, 9.891, 12.189], [5.977, 7.437, 12.202], [3.804, 6.419, 7.362], [4.608, 0.813, 8.996], [4.42, 4.337, 13.272], [6.128, 1.963, 10.854], [8.884, 2.026, 6.032], [8.414, 7.812, 8.9], [9.402, 3.874, 7.942], [4.685, 5.792, 8.553], [0.396, 0.261, 5.907], [1.67, 3.66, 10.429], [2.83, 3.786, 12.995], [2.661, 4.949, 5.473], [9.754, 5.168, 8.846], [0.123, 4.007, 5.674], [10.183, 4.512, 12.802], [6.729, 2.527, 12.264], [4.531, 5.321, 11.978], [7.718, 7.552, 10.31], [7.172, 8.71, 6.355], [8.916, 4.87, 11.929], [3.565, 2.094, 11.076], [8.358, 9.813, 5.986], [4.127, 9.036, 5.861], [3.829, 6.07, 5.78], [2.122, 2.226, 5.479], [4.742, 6.809, 11.411], [4.772, 1.156, 10.581], [5.762, 9.239, 5.689], [9.679, 8.801, 9.179], [7.113, 7.896, 17.497], [7.272, 2.917, 19.427], [4.121, 3.306, 17.417], [3.8, 9.38, 23.283], [0.298, 5.499, 24.763], [2.047, 1.544, 24.386], [3.69, 8.699, 19.04], [7.295, 4.136, 23.293], [5.774, 5.714, 20.706], [2.048, 6.796, 24.391], [9.038, 5.547, 22.811], [7.3, 7.944, 24.818], [9.036, 0.296, 22.8], [0.298, 7.942, 24.813], [3.754, 9.69, 20.958], [0.297, 4.133, 23.288], [5.51, 9.795, 19.034], [7.123, 9.603, 21.152], [7.391, 1.59, 20.948], [5.551, 8.266, 23.002], [5.682, 4.541, 19.094], [2.047, 5.546, 22.807], [0.061, 6.126, 19.123], [0.393, 8.214, 19.696], [7.295, 2.691, 24.815], [7.297, 9.382, 23.283], [9.044, 3.02, 22.999], [9.277, 5.559, 20.637], [9.047, 8.266, 22.999], [0.296, 9.381, 23.284], [7.292, 0.249, 24.757], [0.273, 4.307, 21.193], [7.048, 8.463, 19.484], [0.19, 6.967, 21.311], [9.043, 1.546, 24.385], [5.546, 3.02, 23.001], [1.964, 0.669, 20.616], [5.549, 5.548, 22.809], [3.713, 1.818, 21.046], [5.184, 7.366, 19.777], [8.539, 1.18, 16.801], [7.146, 10.476, 15.996], [3.799, 0.246, 24.756], [2.049, 3.017, 22.996], [0.298, 2.69, 24.808], [9.12, 0.413, 20.635], [5.545, 0.297, 22.797], [3.798, 7.941, 24.813], [7.274, 2.885, 17.237], [2.048, 8.267, 22.999], [7.397, 4.316, 21.084], [5.549, 6.795, 24.396], [4.509, 5.079, 14.673], [3.885, 3.243, 19.534], [5.546, 1.542, 24.386], [9.039, 9.14, 19.401], [3.857, 4.71, 21.116], [0.29, 0.249, 24.756], [5.461, 0.554, 20.71], [5.535, 1.991, 19.28], [1.811, 5.589, 20.71], [0.328, 9.647, 21.214], [7.411, 5.328, 16.146], [0.22, 1.571, 20.543], [7.294, 5.5, 24.773], [9.046, 6.797, 24.395], [3.794, 2.689, 24.815], [3.798, 4.133, 23.29], [2.045, 0.294, 22.803], [2.384, 7.258, 19.685], [3.798, 5.499, 24.765], [2.287, 4.481, 19.09], [1.106, 9.563, 16.68], [1.828, 6.273, 15.202], [7.589, 6.778, 20.448], [5.472, 3.091, 13.147], [1.777, 9.729, 19.148], [1.76, 3.555, 16.245], [0.966, 4.543, 14.441], [7.098, 8.642, 15.854], [10.124, 5.184, 16.382], [0.652, 8.006, 17.538], [1.485, 9.134, 15.056], [8.642, 4.314, 16.856], [1.335, 0.908, 16.91], [5.237, 5.018, 16.774], [3.801, 6.554, 17.168], [3.075, 9.132, 17.077], [3.59, 1.396, 15.598], [1.602, 5.842, 17.455], [8.417, 8.018, 15.021], [8.67, 4.445, 18.7], [9.822, 10.114, 16.588], [2.723, 1.717, 18.77], [8.598, 1.338, 18.76], [3.405, 7.694, 15.345], [2.73, 2.159, 16.837], [5.601, 8.127, 15.06]]}, "structure_after_r2SCAN": {"cell_angstrom": [10.5, 10.5, 30.0], "elements": "O O Si O O O O Si O O O Si O O O Si O Si Si O O O O O O O Si O Si Si O O O Si O O Si O Si O Si O O O O Si O O Si O Si O O O O Si O O Si O O Si Si O O Si Si O Si Si O O O Hf O Hf O Hf Hf Hf Hf Hf O O O O O Hf O O O O O O O Hf O Hf O Hf O Hf O O Hf O Hf O Hf O O O Hf O O O O Hf O O O O O Hf O Hf Hf O O O Hf O Hf O O O O Hf O Hf O O O O Mo O O O O O Y Mo O O O Mo O Y O O O Y O O O O O Y Mo O", "tags": "01110110011110011111010011011001010100000110011000001100011110110000110111122212122222121112121122212221112212111122212212121121121111112222212111111111111111111111111111", "positions_angstrom": [[8.967, 6.445, 8.225], [9.945, 0.079, 12.732], [2.344, 2.839, 11.652], [4.99, 6.733, 9.826], [9.405, 0.626, 8.111], [8.348, 6.234, 12.417], [9.238, 4.903, 10.33], [9.169, 3.607, 6.356], [5.308, 5.463, 5.398], [9.439, 2.083, 15.798], [7.96, 8.962, 12.568], [7.566, 7.534, 11.91], [3.493, 7.768, 11.744], [7.286, 8.563, 7.989], [1.901, 3.538, 7.638], [0.782, 0.391, 11.893], [8.411, 0.135, 10.571], [2.044, 4.369, 9.019], [9.622, 10.372, 9.509], [2.838, 9.454, 9.731], [4.008, 9.13, 7.478], [3.64, 4.69, 9.157], [6.119, 5.39, 7.83], [0.86, 5.498, 8.899], [4.613, 10.2, 11.431], [7.506, 1.138, 12.874], [3.455, 10.267, 8.474], [7.732, 3.676, 12.011], [3.241, 9.309, 11.296], [6.698, 5.622, 6.278], [3.082, 10.198, 5.316], [0.45, 0.376, 10.298], [2.336, 0.606, 7.65], [8.408, -0.039, 12.197], [7.866, 4.524, 5.931], [1.233, 1.887, 12.35], [9.377, 0.523, 6.484], [7.292, 7.122, 5.923], [1.704, 3.716, 6.036], [3.676, 7.601, 5.182], [1.979, 0.696, 6.055], [2.006, 9.873, 12.177], [5.993, 7.405, 12.195], [3.804, 6.419, 7.362], [4.608, 0.813, 8.996], [4.429, 4.229, 13.276], [6.137, 1.9, 10.842], [8.884, 2.026, 6.032], [8.414, 7.812, 8.9], [9.402, 3.874, 7.942], [4.685, 5.792, 8.553], [0.396, 0.261, 5.907], [1.683, 3.63, 10.42], [2.871, 3.665, 12.975], [2.661, 4.949, 5.473], [9.754, 5.168, 8.846], [0.123, 4.007, 5.674], [10.163, 4.371, 12.778], [6.747, 2.453, 12.248], [4.527, 5.297, 12.042], [7.733, 7.564, 10.312], [7.172, 8.71, 6.355], [8.918, 4.793, 11.912], [3.541, 1.999, 11.045], [8.358, 9.813, 5.986], [4.127, 9.036, 5.861], [3.829, 6.07, 5.78], [2.122, 2.226, 5.479], [4.751, 6.769, 11.43], [4.784, 1.095, 10.583], [5.762, 9.239, 5.689], [9.695, 8.791, 9.147], [7.108, 7.042, 17.411], [7.352, 2.088, 19.366], [4.166, 2.694, 17.296], [3.864, 8.536, 23.211], [0.362, 4.655, 24.69], [2.111, 0.7, 24.314], [3.752, 7.81, 18.876], [7.359, 3.292, 23.221], [5.846, 4.894, 20.66], [2.112, 5.952, 24.319], [9.102, 4.702, 22.739], [7.364, 7.1, 24.745], [9.1, -0.548, 22.727], [0.362, 7.098, 24.741], [3.824, 8.838, 20.88], [0.361, 3.289, 23.216], [5.561, 8.951, 18.942], [7.167, 8.762, 21.076], [7.461, 0.742, 20.861], [5.614, 7.422, 22.93], [5.752, 3.749, 19.027], [2.11, 4.701, 22.735], [0.082, 5.34, 19.037], [0.457, 7.406, 19.606], [7.359, 1.847, 24.743], [7.361, 8.538, 23.211], [9.108, 2.176, 22.927], [9.336, 4.746, 20.569], [9.111, 7.422, 22.927], [0.36, 8.537, 23.212], [7.356, -0.595, 24.685], [0.334, 3.496, 21.112], [7.11, 7.632, 19.424], [0.246, 6.146, 21.229], [9.107, 0.702, 24.313], [5.61, 2.176, 22.929], [2.056, -0.195, 20.555], [5.613, 4.704, 22.737], [3.766, 0.984, 20.92], [5.253, 6.526, 19.713], [8.728, 0.428, 16.761], [7.255, 9.771, 16.058], [3.863, -0.598, 24.684], [2.113, 2.173, 22.924], [0.362, 1.845, 24.736], [9.211, -0.405, 20.566], [5.609, -0.547, 22.725], [3.862, 7.097, 24.741], [7.384, 2.056, 17.191], [2.112, 7.422, 22.927], [7.452, 3.481, 21.017], [5.613, 5.951, 24.323], [4.557, 4.887, 14.719], [3.956, 2.439, 19.418], [5.609, 0.698, 24.314], [9.089, 8.337, 19.315], [3.928, 3.866, 21.041], [0.353, -0.595, 24.684], [5.506, -0.292, 20.619], [5.612, 1.182, 19.198], [1.876, 4.775, 20.661], [0.403, 8.808, 21.135], [7.376, 4.487, 16.03], [0.326, 0.732, 20.494], [7.358, 4.655, 24.701], [9.11, 5.953, 24.323], [3.858, 1.845, 24.743], [3.862, 3.289, 23.218], [2.108, -0.55, 22.731], [2.42, 6.456, 19.656], [3.861, 4.655, 24.693], [2.344, 3.686, 19.027], [1.216, 8.787, 16.568], [1.871, 5.472, 15.24], [7.646, 5.957, 20.397], [5.484, 2.996, 13.123], [1.863, 8.92, 19.055], [1.815, 2.801, 16.129], [0.827, 3.855, 14.45], [7.107, 7.958, 15.843], [10.1, 4.46, 16.362], [0.79, 7.226, 17.451], [1.518, 8.305, 14.936], [8.629, 3.528, 16.786], [1.444, 0.163, 16.634], [5.275, 4.478, 16.878], [3.829, 6.042, 17.295], [3.131, 8.482, 16.939], [3.773, 0.747, 15.47], [1.609, 5.036, 17.422], [8.365, 7.365, 14.9], [8.685, 3.69, 18.627], [9.923, 9.316, 16.583], [2.837, 0.924, 18.579], [8.767, 0.587, 18.716], [3.43, 6.947, 15.287], [2.83, 1.426, 16.7], [5.579, 7.599, 15.044]]}, "run_times": ["melt and quench of 2 cells with the learned potential PET-MAD, 64 runs (170 atoms): 2,051 to 5,493 s each on 4 vCPUs (AMD EPYC, Intel Xeon).", "r²SCAN relaxation, 128 runs (170 atoms): 131 to 1,350 s each on 16 vCPUs (AMD EPYC, Intel Xeon).", "HSE06 single point, 4 runs (170 atoms): 487 to 845 s each on 16 vCPUs (AMD EPYC, Intel Xeon)."]}